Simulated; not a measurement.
{"formula": "Sc2ZnC", "space_group": "P6_3/mmc", "property": "orbital make-up of the electronic states", "method": {"name": "r²SCAN, with Löwdin's projections of the states", "program": "our DFT code", "known_error": "In our tests on 61 crystals, our DFT code and VASP agreed within 0.05 eV on a centre and 1 point on a share nine times in ten, but another choice of orbitals often changes a share by 10 to 60% of itself, and typically moves a centre by 0.1 eV, or by 0.3 for an early metal's d and 0.7 for a metal's p."}, "notes": ["Our DFT code projects the states on free atoms' orbitals, made orthogonal by Löwdin's method, and our own script averages over energy, so counts and shares are approximate.", "A shell's centre is the mean energy of the middle 80% of its filled states, over all its element's atoms, and its marks are the means around their 10% and 90% points. Its count includes its share of the bonds, so a formally empty shell has one too.", "In our tests against measurement (in arXiv:1505.05245 and arXiv:2007.11150), r²SCAN put the d states of Zn and Cd 1.6 to 3.2 eV too high.", "Energies are from the Fermi level, and states are counted down to −17 eV. A shell may have gaps between its marks, so its centre is a mean and needn't be a level. Weight in a distant band can pull a mark far out, and the centre too.", "Densities of states are of both spins, and are converged to about 5%, except beside narrow peaks and in dips. Those at the Fermi level are averaged over about 0.1 eV, so beside a steep edge they take in its tail.", "The rest of the states lies in shells that aren't named, such as most elements' outer s, or in no orbital, as between the atoms. Most metals' empty p shells aren't projected on, so their neighbours' counts and shares take in part of that weight.", "The d shell of Sc is wide enough to take in part of the neighbours' states, so its weight in the filled states and at the Fermi level can be too high.", "The remaining notes are on the crystal's structure and ground state.", "r²SCAN can give a metal moments that are too large, or that the real one lacks, and can choose the wrong order."], "values": {"filled_shells": {"Sc 3d": {"electrons_per_atom": 1.8, "centre_eV": null, "lower_mark_eV": null, "upper_mark_eV": -0.6}, "Zn 3d": {"electrons_per_atom": 10.0, "centre_eV": -7.26, "lower_mark_eV": -7.4, "upper_mark_eV": -7.1}, "C 2p": {"electrons_per_atom": 3.5, "centre_eV": -2.3, "lower_mark_eV": -3.5, "upper_mark_eV": -1.4}}, "states_at_the_fermi_level_per_eV_per_atom": 0.34, "mean_states_per_eV_per_atom_in_ranges_from_the_fermi_level": {"−1.5 to 0 eV": 0.34, "−0.3 to 0 eV": 0.24, "0 to 0.3 eV": 0.74, "0 to 1.5 eV": 0.58}, "shares_at_the_fermi_level_percent": {"Sc 3d": 68, "C 2p": 3, "the rest": 29}, "states_at_the_fermi_level_per_eV_per_atom_of_its_element": {"Sc 3d": 0.46, "Zn 3d": 0.005, "C 2p": 0.04}}, "structure": {"cell": {"a": 3.343, "c": 14.048}, "sites": [["Sc", "4f", "1/3", "2/3", 0.587], ["Zn", "2c", "1/3", "2/3", 0.25], ["C", "2a", 0, 0, 0]], "relaxed_in": "r²SCAN", "starting_structure": "a calculated one from the Open Quantum Materials Database"}, "ground_state": {"method": "r²SCAN", "program": "our DFT code", "energy_above_hull_meV_per_atom": 139, "magnetic_order": "antiferromagnetic"}, "notes_on_the_results": {"notes": ["Part of Sc 3d lies far down, among the s bands, which pull its lower mark down to −6.8 eV, and can pull its centre too, which comes out at −2.17 eV, so neither is given as a value.", "Within 1.5 eV of the Fermi level the density of states, per eV and atom and averaged over about 0.1 eV, is highest (1.12) at −0.75 eV. It stays above half of that from −0.88 to −0.58 eV. Within 1.5 eV of the Fermi level it is lowest (0.072) at −1.30 eV."]}, "run_times": {"this_property": ["Our DFT code, r²SCAN single point with density of states (8 atoms, 432 k-points, 2,645-point k-mesh for the density of states, spin-polarised): 53 s on 16 vCPUs (Intel Xeon)."]}}